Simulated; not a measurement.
{"formula": "SrNbF7", "space_group": "P2_1/m", "property": "dielectric response", "method": {"name": "r²SCAN perturbation theory, at 0 K", "program": "dft", "known_error": "In our tests against measurements, in r²SCAN, electronic permittivities under 5, in transition metals' compounds, were typically 10% off (4 crystals), and static ones under 20 were 4% off (85, mostly measured at room temperature)."}, "notes": ["The indices and the reflectance, at normal incidence, hold well below the gap and above the vibrations, and the polarisability is by Clausius and Mossotti's relation. A single permittivity is a mean over directions, and the single index and the reflectance follow from the mean electronic permittivity. The principal indices are listed lowest first, and the birefringence is their spread.", "Tensors have x along a and y in the plane of a and b, and a Born tensor is that of the atom at its site's listed position, with a row for each direction of the field. An element's sites are numbered in the structure's order.", "The listed frequencies are harmonic, at Γ and transverse, with each degenerate set given once. Stability away from Γ wasn't calculated.", "The remaining notes are on the crystal's structure and ground state.", "The gap of a halide in r²SCAN is typically 25 to 35% too narrow, by our tests."], "values": {"static_permittivity": 8.79, "electronic_permittivity": 2.48, "ionic_permittivity": 6.32, "refractive_index": 1.57, "principal_refractive_indices": [1.563, 1.563, 1.595], "birefringence": 0.032, "reflectance_below_the_gap": 0.05, "electronic_polarisability_Å3_per_formula_unit": 9.27, "static_permittivity_tensor": [[8.98, 0, -0.02], [0, 9.27, 0], [-0.02, 0, 8.13]], "electronic_permittivity_tensor": [[2.46, 0, 0.04], [0, 2.44, 0], [0.04, 0, 2.53]], "born_charges_e": [{"site": "Sr", "mean": 2.78, "tensor": [[2.72, 0, -0.04], [0, 2.75, 0], [0.11, 0, 2.87]]}, {"site": "Nb", "mean": 5.05, "tensor": [[4.99, 0, 0.24], [0, 4.91, 0], [0.09, 0, 5.25]]}, {"site": "F1", "mean": -1.08, "tensor": [[-1.38, 0, 0.66], [0, -0.55, 0], [0.71, 0, -1.3]]}, {"site": "F2", "mean": -1.13, "tensor": [[-1.01, 0, 0.5], [0, -0.64, 0], [0.49, 0, -1.74]]}, {"site": "F3", "mean": -1.14, "tensor": [[-0.94, 0, -0.65], [0, -0.61, 0], [-0.64, 0, -1.88]]}, {"site": "F4", "mean": -1.17, "tensor": [[-1.18, -0.53, -0.41], [-0.52, -1.29, -0.31], [-0.38, -0.25, -1.02]]}, {"site": "F5", "mean": -1.08, "tensor": [[-1.01, -0.7, 0.06], [-0.71, -1.64, 0.06], [-0.01, -0.06, -0.58]]}], "infrared_active_frequencies_cm-1": [87, 97, 100, 118, 139, 155, 159, 170, 277, 287, 289, 296, 310, 323, 338, 339, 377, 414, 433, 478, 512, 586, 599, 641], "permittivity_that_each_adds": [0.41, 0.46, 1.01, 1.64, 0.01, 0.33, 0.2, 0.74, 0.05, 0.11, 0.13, 0.01, 0.04, 0.05, 0.04, 0.09, 0.01, 0.07, 0.02, 0.1, 0.36, 0.24, 0.19, 0.02], "other_optical_frequencies_cm-1": [46, 79, 85, 89, 97, 104, 123, 127, 134, 145, 174, 246, 276, 277, 303, 310, 328, 350, 375, 380, 436, 447, 462, 533, 576, 612, 646], "highest_polar_longitudinal_frequency_cm-1": 686}, "structure": {"cell": {"a": 4.872, "b": 7.216, "c": 6.716, "beta": 94.32}, "sites": [["Sr", "2e", 0.0312, 0.25, 0.3193], ["Nb", "2e", 0.4642, 0.25, 0.783], ["F", "2e", 0.1667, 0.25, 0.9546], ["F", "2e", 0.5812, 0.25, 0.5055], ["F", "2e", 0.6491, 0.25, 0.0525], ["F", "4f", 0.1908, 0.0756, 0.6418], ["F", "4f", 0.325, 0.5267, 0.2153]], "relaxed_in": "r²SCAN", "starting_structure": "a calculated one from the Open Quantum Materials Database"}, "ground_state": {"method": "r²SCAN", "program": "dft", "energy_above_hull_meV_per_atom": 0, "magnetic_order": "none"}, "notes_on_the_results": {"notes": ["Of the 6.32 that the ions add to the mean permittivity, 1.64 comes from the vibration at 118 cm⁻¹ (kinetic energy 66% Sr and 29% F), 1.01 from that at 100 cm⁻¹ (72% F and 27% Sr) and 0.74 from that at 170 cm⁻¹ (48% F and 48% Sr). The lowest vibration that adds 0.1 or more is at 87 cm⁻¹ (91% F), and adds 0.41. The polar vibrations' mean frequency, weighted by what each adds and taken over inverse squares, is 129 cm⁻¹.", "The lowest optical vibration's kinetic energy is 87% F, and the highest one's 100% F.", "The structure's symmetry forbids piezoelectricity."]}, "run_times": {"this_property": ["r²SCAN DFPT Γ-point phonons, permittivity and Born charges with their ground state (18 atoms, 40 k-points, further k-points of its own for the field's response): 40 s on 16 vCPUs (Intel Xeon)."]}}